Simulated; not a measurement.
{"formula": "Ca3PtAu2", "space_group": "Cmmm", "property": "optical response and colour of a metal", "method": {"name": "r²SCAN", "program": "dft", "known_error": "In our tests on 21 metals, its reflectance near 633 nm missed the measured one by 4 percentage points in the median, but by 19 to 28 in copper, TiN and AuAl₂, and in an earlier test by 38 in VN."}, "notes": ["The spectrum is that of independent particles, without local fields or spin–orbit coupling. The free electrons' damping isn't calculated, but taken as 0.1 eV. The transitions between bands are smeared by 0.1 eV, and their lifetimes, which would smooth peaks and dips, are left out.", "A reflectance is a flat surface's at normal incidence, and the colour is that of its mirror reflection in daylight. They and ε are means over polarisations. The film is free-standing and has that mean ε, and the sunlight is AM1.5G. The sphere is far smaller than the wavelength, and a value for a range is a mean over photon energy.", "r²SCAN puts the filled d bands of Au too high, so any transitions from them begin too low, in a true metal by some tenths of an eV.", "The lowest plasmon is taken as the first energy at which ε₁ rises through zero with an ε₂ under 2, or under 5 if that zero is sharp. The strongest peak of energy loss can lie far higher. Over 8 eV ε₁ often grazes zero, so the plasmon can be many eV wide, and another zero could have counted. Its energy hasn't been tested against measurement."], "values": {"unscreened_plasma_energy_of_free_electrons_eV": 5.93, "least_unscreened_plasma_energy_over_polarisations_eV": 5.87, "polarisation_of_plasmon_and_onset": "none, as they are those of the mean ε", "lowest_plasmon_eV": 10.83, "interband_onset_eV": null, "reflectance_percent": {"450 nm": 51, "550 nm": 62, "633 nm": 60, "650 nm": 58}, "permittivity_at_633_nm": {"ε1": -6.2, "ε2": 15}, "interband_ε2": {"0.5 eV": 12, "0.75 eV": 3.2, "1 eV": 2.4, "1.25 eV": 5.8, "1.5 eV": 15, "2 eV": 14, "3 eV": 5.6, "5 eV": 4.7}, "plasmonic_quality_−ε1/ε2_at_633_nm": 0.41, "colour_CIELAB": {"L*": 82, "a*": -5, "b*": 8, "C*": 10}, "sunlight_absorbed_by_an_opaque_piece_percent": 35, "daylight_through_a_10_nm_film_percent": 35, "width_of_hyperbolic_range_eV": 0.0, "absorption_of_a_small_sphere_in_water_um2_per_um3": {"400 to 700 nm": 32, "700 to 1350 nm": 8.6}, "mean_interband_ε2_from_800_to_2500_nm": 6.3}, "structure": {"cell": {"a": 5.019, "b": 15.064, "c": 7.161}, "sites": [["Ca", "4k", 0, 0, 0.244], ["Ca", "8n", 0, 0.3304, 0.2401], ["Pt", "4i", 0, 0.1647, 0], ["Au", "2b", 0.5, 0, 0], ["Au", "2c", 0.5, 0, 0.5], ["Au", "4j", 0, 0.1661, 0.5]], "relaxed_in": "r²SCAN", "starting_structure": "a calculated one from the Alexandria database"}, "ground_state": {"method": "r²SCAN", "program": "dft", "energy_above_hull_meV_per_atom": 40, "magnetic_order": "none"}, "notes_on_the_results": {"notes": ["The free electrons' plasma energy is 5.93 eV (6.0 along a, 5.9 along b and 6.0 along c). The mean ε₁ first rises through zero at 4.38 eV, but with an ε₂ of 3.3 that is too damped to count as a plasmon. With such a loss a zero counts only if its width is under a fifth of its energy, and this one's width is 1.82 eV. The lowest zero that is sharp, or has little loss, is the plasmon at 10.83 eV.", "Up to 8 eV, the mean ε₂ of the transitions between bands has local peaks of 15 at 1.9 eV and 5.8 at 5.2 eV. It is already over 1 at 0.3 eV, the lowest energy that is looked at, so no onset is given. A clear window, in which it stays under 1 just above the plasmon, is looked for only where the plasmon lies under 5 eV.", "At 633 nm, depending on the polarisation, it reflects 61% along a, 61% along b and 56% along c, a contrast of 5 points.", "Between 0.5 and 5 eV, a small sphere of it in water absorbs with its most prominent peak at 4.16 eV, where its cross-section for each volume is 73 μm² per μm³ and ε is −0.63 + 3.9i. The sphere's plasmon needs ε₁ near −3.5 and a small ε₂.", "From 1.65 eV to 1.84 eV, ε₁ is negative for one polarisation and positive for another, and that is the widest of several such stretches. But to count as hyperbolic it has to be larger in size than ε₂ in both, and no such range is 0.05 eV wide. Within that stretch it comes nearest at 1.72 eV, where ε is −7.1 + 15i along a, −7.3 + 15i along b and 1.2 + 13i along c."]}, "run_times": {"this_property": ["r²SCAN single point with independent-particle optics (12 atoms, 216 k-points, 108-point k-mesh for the optics, 205 bands, k·p interpolation between the k-points): 2.8 min on 4 vCPUs (AMD EPYC)."]}}